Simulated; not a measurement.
{"fragment": "SiOH", "formula": "SiHO", "face": "Mo(110)", "about": "Part of a network of reactions for the thermal atomic layer deposition of Mo on itself. The slab was cut from the crystal at rev-vdW-DF2's lattice (a = 3.149 Å), and is 6.7 Å thick, with its lowest 50% of atoms held. In rev-vdW-DF2's tests of this slab with Cl, CO and an adatom, a finer k-mesh than the energies' moved an energy of adsorption by up to 0.03 eV (1.5%), a wider cell (where the site was the same) by 0.02 eV (0.8%), and more held layers by 0.02 eV (0.9%), where the percentages are of those energies' mean size. ", "method": "Plane-wave PAW DFT. rev-vdW-DF2 made the structures and vibrations, from starts that learned potentials proposed, and r²SCAN+rVV10, optB88-vdW and RPBE are single points on those structures. optB88-vdW is close kin to rev-vdW-DF2, so their agreement shows little, and RPBE has no dispersion, so it binds large fragments too weakly. A star marks what is adsorbed. Each fragment is alone in its cell on a clean face, where a film that grows is crowded and rough. Energies are electronic, with no zero-point energy unless they say so. The slab is Mo64, with its lowest 32 atoms held, in a cell of 1.12 nm² by 22.5 Å, with a dipole correction. Its k-mesh is 2×2 shifted for structures and 3×3 for energies, which are extrapolated from a Gaussian smearing of 0.2 eV. Each energy had a search for lower electronic states. rev-vdW-DF2's also tested for a magnet, and the other methods have spin only where it found one. Free molecules and solids were relaxed in rev-vdW-DF2 too, in cells and meshes of their own, and each method has one cutoff for them and the slab. Atoms count as bonded within 1.22 times the sum of their covalent radii plus 0.1 Å, and hollows of different stacking aren't told apart. Wavenumbers are with the slab held still, so by the reduced mass the stretch of a bond to one of its atoms is too low, by up to about half where that atom is much the lighter.", "search": "The learned potential PET-MAD relaxed 40 starts, which were made by docking it at random sites. It then tried 16 changes to the lowest. Another learned potential relaxed 48 more starts. DFT relaxed 2 of the proposed structures.", "known_errors": ["Against 9 binding energies of H, O and small molecules on Ru, Rh and Ir, derived from measurements, the mean absolute error was 0.33 eV (29% of the mean size) in rev-vdW-DF2, 0.49 (43%) in r²SCAN+rVV10, 0.33 (29%) in optB88-vdW and 0.29 (25%) in RPBE. In rev-vdW-DF2, all of them were too strong. RPBE's error is mostly that of NH₃ and two alkanes, which it binds too weakly or not at all. In rev-vdW-DF2, 7 differences between them of over 0.2 eV (0.61 on average) were 25% off, and 100% had the right sign. So rev-vdW-DF2 missed our pass mark (0.2 eV and 25%, with differences under 50% off and 85% right in sign). Trends between faces are barely tested. No measured case had a halogen, a precursor or a large ligand, or was on Mo or a compound.", "A random 75 early fragments were searched again, about three times as hard and from another seed. In rev-vdW-DF2 that found a state over 0.1 eV lower (3% of a mean formation energy) in 6 of them, by at most 0.8 eV. The larger ones among them had had about 50 to 65 starts on PET-MAD, where later ones have 112."], "first_starts_that_became_something_else_on_PET-MAD": {"OH* + Si*": 1}, "formation_energy_eV": {"reaction": "H2O(g) + SiH4(g) → SiOH* + 2.5 H2(g)", "rev-vdW-DF2": -2.28, "r²SCAN+rVV10": -2.44, "optB88-vdW": -2.22, "RPBE": -1.82, "range": "0.62 eV, 28% of their mean size (0.22 eV without RPBE)", "signs": "agree"}, "in_rev-vdW-DF2": {"bonded": "Si to 4 Mo", "bonds_to_the_slab_Å": {"Si3–Mo(s)": [2.45, 2.46, 2.8, 2.81]}, "own_bonds_Å": {"O1–H2": 0.97, "O1–Si3": 1.66}, "bader_charge_e": -0.26, "bader_charges_e": {"O1": -1.38, "H2": 0.58, "Si3": 0.55}, "work_function_eV": {"clean": 4.84, "with_it": 4.77}, "d_band_centre_of_the_bonded_atoms_when_clean_eV": -0.21, "largest_move_of_a_slab_atom_Å": 0.09, "wavenumbers_cm-1": "80 107 131 171 239 270 744 872 3701", "poses_and_their_eV_above_it_on_the_structures_mesh": [["Si to 4 Mo", 0.0], ["O to 1 Mo; Si to 4 Mo", 0.57]], "structure_Å": "O1 0.00 0.00 3.47; H2 0.49 0.70 3.94; Si3 0.03 0.03 1.82; Mo(s) -0.92 -1.31 0.00; Mo(s) -1.77 1.31 0.08; Mo(s) 1.83 -1.24 0.08; Mo(s) 0.98 1.38 0.00"}, "run_times": ["a search for a fragment's poses with the learned potential PET-MAD (67 atoms): 73 s on 16 vCPUs (AMD EPYC).", "relaxations with a learned potential, and not DFT (67 atoms): 10 s on one shared H100.", "rev-vdW-DF2 relaxation of a slab, 3 runs (64 to 67 atoms): 29 to 78 s each on 16 vCPUs (AMD EPYC).", "rev-vdW-DF2 single point on a slab, with a search for lower electronic states, 3 runs (64 to 67 atoms): 19 to 242 s each on 16 vCPUs (AMD EPYC).", "r²SCAN+rVV10 single point on a slab, with a search for lower electronic states, 2 runs (64 to 67 atoms): 118 to 123 s each on 16 vCPUs (AMD EPYC).", "optB88-vdW single point on a slab, with a search for lower electronic states, 2 runs (64 to 67 atoms): 37 to 39 s each on 16 vCPUs (AMD EPYC).", "RPBE single point on a slab, with a search for lower electronic states, 2 runs (64 to 67 atoms): 32 s each on 16 vCPUs (AMD EPYC).", "rev-vdW-DF2 force constants of an adsorbate by finite differences in the DFT code (67 atoms): 220 s on 16 vCPUs (AMD EPYC)."]}